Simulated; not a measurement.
{"formula": "PdPt4InGe", "space_group": "P4/mmm", "property": "Bader charges", "method": {"name": "r²SCAN, with Bader's analysis of the density", "program": "our DFT code", "known_error": "In our tests on over 100 crystals, our DFT code's and VASP's mean charges of an element differed by 0.01 e in the median, and by about 0.3 e at most, in perchlorates, where our DFT code's match a calculation with all the electrons."}, "notes": ["A Bader charge is not an oxidation state: in a salt it's usually smaller, and in an alloy it also counts how the atoms share the space.", "Our own script averages the atoms' charges, and gives any maximum of the density on a bond between two like atoms of a non-metal or metalloid to those atoms.", "Electrons between the atoms, as in an electride, count as an atom's unless the density has a maximum there.", "The values leave out spin–orbit coupling."], "structure": {"cell": {"a": 3.991, "c": 7.151}, "sites": [["Pd", "1a", 0, 0, 0], ["Pt", "4i", 0, 0.5, 0.2863], ["In", "1c", 0.5, 0.5, 0], ["Ge", "1b", 0, 0, 0.5]], "relaxed_in": "r²SCAN", "starting_structure": "a calculated one from the Open Quantum Materials Database"}, "values": {"mean_charges_e": {"Pd": -0.16, "Pt": -0.44, "In": 1.1, "Ge": 0.83}, "mean_basin_volumes_Å3": {"Pd": 15.5, "Pt": 18.6, "In": 13.3, "Ge": 10.8}}, "ground_state": {"method": "r²SCAN", "program": "our DFT code", "energy_above_hull_meV_per_atom": 0, "magnetic_order": "none"}, "run_times": {"this_property": ["Our DFT code, r²SCAN single point with Bader charges (7 atoms, 810 k-points): 24 s on 4 vCPUs (AMD EPYC)."]}}